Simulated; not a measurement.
{"formula": "Pt9Ag3B5", "space_group": "P-62m", "property": "electric field gradients and quadrupole couplings", "method": {"name": "r²SCAN", "program": "dft", "known_error": "These runs use's own PAW data, which differ from the ground state's."}, "notes": ["The gradients are for atoms at rest. Vzz is the tensor's principal value of largest size. A coupling is the size of eQVzz/h, for the isotope's tabulated quadrupole moment Q (Stone, IAEA, INDC(NDS)-0833, 2021). A site's number counts its element's sites in the structure's order.", "Spin–orbit coupling is left out, which can move the gradients at and beside Pt. In our tests it moved some heavy elements' by next to nothing, and Bi's in Bi₂Se₃ by over half."], "caution": "Some of these results are doubtful; see the notes after them.", "values": {"sites": {"Pt1": {"Vzz_1e21_V_per_m2": -6.62, "asymmetry": 0.56, "Vzz_axis": "at right angles to c"}, "Pt2": {"Vzz_1e21_V_per_m2": -6.92, "asymmetry": 0.71, "Vzz_axis": "at right angles to c"}, "Ag": {"Vzz_1e21_V_per_m2": 3.35, "asymmetry": 0.61}, "B1": {"Vzz_1e21_V_per_m2": -0.54, "asymmetry": 0.0, "isotope": "11B", "quadrupole_coupling_size_MHz": 0.526, "highest_NQR_line_MHz": 0.263}, "B2": {"Vzz_1e21_V_per_m2": -0.79, "asymmetry": 0.82, "isotope": "11B", "quadrupole_coupling_size_MHz": 0.775, "highest_NQR_line_MHz": 0.429}}}, "structure": {"cell": {"a": 9.462, "c": 2.864}, "sites": [["Pt", "3f", 0.1701, 0, 0], ["Pt", "6k", 0.2028, 0.7435, 0.5], ["Ag", "3f", 0.4599, 0, 0], ["B", "2c", "1/3", "2/3", 0], ["B", "3g", 0.8026, 0, 0.5]], "relaxed_in": "r²SCAN", "starting_structure": "a guess, made by putting other elements into another crystal's structure, and relaxing or resizing it with learned potentials"}, "ground_state": {"method": "r²SCAN", "program": "dft", "energy_above_hull_meV_per_atom": 78, "magnetic_order": "none"}, "notes_on_the_results": {"notes": ["By Löwdin's projections in the DFT code, Pt1's d orbitals hold 8.83 electrons, and dxy + dx²−y² − (dxz + dyz)/2 − dz² is −0.22, with z along the axis of Vzz; Pt2's d orbitals hold 8.93 electrons, and dxy + dx²−y² − (dxz + dyz)/2 − dz² is −0.11, with z along the axis of Vzz. These counts move charge from anions to cations, so they compare only between sites with like neighbours, and to about 0.03 electron. A positive imbalance makes Vzz more positive, but uneven p orbitals, which aren't counted, often outweigh it.", "The gradient at Pt1 and Pt2 is what is left of large parts that cancel.", "At Ag, B1 and B2, a coarser mesh of k-points may change the gradient by up to a quarter, or by 0.04 × 10²¹ V/m² where it is small.", "We haven't compared a gradient at Pt1 and Pt2 with measurement, so the known error doesn't cover it.", "Where the asymmetry is near 1, Vzz's sign and axis say little."]}, "run_times": {"this_property": ["r²SCAN single point with electric field gradients (17 atoms, 1,078 k-points): 2.4 min on 4 vCPUs (Intel Xeon).", "r²SCAN single point with electric field gradients on a coarser k-mesh as a check (17 atoms, 459 k-points): 63 s on 4 vCPUs (Intel Xeon).", "r²SCAN single point (17 atoms, 459 k-points): 1.7 min on 4 vCPUs (Intel Xeon).", "Together these used 21 vCPU-minutes."]}}